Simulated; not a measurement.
{"subject": "Diffusion of one Pt adatom at a close-packed step of Ag(100)", "series": ["Adatoms at a close-packed step of Ag(100), in which the adatom changes", "Pt adatoms at a close-packed step of metals' fcc (100) faces, in which the substrate's metal changes"], "substrate": "The cell has Ag₈₀ and one adatom, in 11.53 × 13.21 Å at 84°, and is 24.0 Å high. It was cut from the fcc crystal (a = 4.077 Å in r²SCAN+rVV10), with close-packed rows along x, and its lowest 40 atoms are held. The slab is the vicinal (9 1 1) face, whose straight steps have no kinks and lie only four or five rows apart. The clean slab was relaxed in each semilocal method, also from one random shake, which found nothing lower by over 0.02 eV. No other reconstruction was tried, whatever the real face does.", "method": {"r²SCAN+rVV10": "Plane-wave PAW in the DFT code, with a cutoff of 570 eV (the middle of a smooth one), 3 × 3 k-points centred on Γ, Gaussian smearing of 0.15 eV extrapolated to zero, and a dipole correction. Sites and saddles were run without spin, unless a test of each found a lower magnetic state. Each site and saddle is converged to 0.03 eV/Å on DFT's own forces, and each saddle's DFT curvature along its path is negative or nearly zero, unless a doubt says otherwise. Forces had an SCF tolerance of 1e-6 eV an atom, which is looser than the default. Each energy had the default, and the program's search for lower electronic states.", "PBEsol": "Converged in the same way at its own lattice constant (-0.6%), with a cutoff of 420 eV. Its points began at r²SCAN+rVV10's, and it had no search of its own for other sites or paths.", "RPBE": "Converged in the same way at its own lattice constant (+3.3%), with a cutoff of 420 eV. Its points began at r²SCAN+rVV10's, and it had no search of its own for other sites or paths.", "search": "The learned potential PET-MAD-S v1.6.0, corrected to this case's 23 r²SCAN+rVV10 points, proposed the structures. From 19 unlike places it found 4 sites and traced 6 paths between sites, and 1 exchange with one surface atom, of which DFT followed the lowest if it came within about 0.6 eV of the hops. Every energy here is DFT's, but which sites a saddle joins, and the stability of each point in other directions, rest on that corrected potential.", "left_out": "The energies have no zero-point or thermal part, and no spin–orbit coupling. The cell is neutral, and the surface has no defects but those named."}, "known_errors": ["Against 5 measured barriers along steps, r²SCAN+rVV10's median error is 35% (0.27 eV), and against 10 measured Ehrlich–Schwoebel barriers it is 0.15 eV (120% of their mean size), with 0.68 eV the worst. PBEsol's are 39% and 136%, and RPBE's 30% and 98%. Always guessing the median measured value would err by 18% and 0.05 eV (44%), so both miss our marks. It was noticed afterwards that one measured descent probably counts from a trap at the step's brink. Counted so, r²SCAN+rVV10's median error falls to 0.10 eV (85%), which still misses. Real steps have kinks, at which descent can be easier. On flat faces, mostly of metals, r²SCAN+rVV10's barriers have a median error of 26% against 87 measurements, which misses our mark of 20%.", "Against 26 measured adsorption energies of metal atoms, nearly all on metals, r²SCAN+rVV10's median error is 26% (0.53 eV; always guessing the measured median gives 15%), and it binds too strongly in 21. That misses our mark of 10%.", "A harder search from other starts, begun on another potential, was made for 7 random cases of this sort (1 slower one had not ended, and may do worse). It changed none of 27 barriers by over 0.03 eV, and 1 more had a value in only one of the searches. Rearranged structures are only met by chance, and it met one over 0.1 eV below the usual search's lowest in none of those cases.", "In 4 random cases at steps, one more layer with a finer k-mesh and more vacuum changed barriers by a mean of 0.02 eV (4% of their mean size) and at most 0.05 eV, and adsorption energies by a mean of 0.01 eV (1% or less of their mean size) and at most 0.01 eV. It changed one case's Ehrlich–Schwoebel barriers by more, from +0.09 to -0.06 eV by a hop, and from -0.07 to -0.16 by exchange. Wider terraces weren't tried. "], "meanings": "An adsorption energy is from the clean slab and the free atom, and is negative where the atom binds. The terrace's hop runs along the step, between the first and second rows behind the edge's own. A barrier for descending counts from the lowest site at the brink, or from the terrace's if the brink has none. An Ehrlich–Schwoebel barrier is the descent's saddle less that of the terrace's hop. In an exchange the adatom takes the place of an atom of the edge, and pushes it out to the step's foot. Exchange on the terrace and along the foot isn't covered, though on some (100) faces it is the terrace's easier move.", "doubts": ["Some of these results are doubtful; see the notes after them."], "energies_eV": {"barrier for hopping on the terrace": {"r²SCAN+rVV10": 1.095, "PBEsol": 1.125, "RPBE": 0.945}, "barrier for hopping along the step's foot": {"r²SCAN+rVV10": 0.588, "PBEsol": 0.607, "RPBE": 0.492}, "barrier for descending by a hop": {"r²SCAN+rVV10": 1.529, "PBEsol": 1.517, "RPBE": 1.199}, "Ehrlich–Schwoebel barrier, by a hop": {"r²SCAN+rVV10": 0.447, "PBEsol": 0.392, "RPBE": 0.253}, "barrier for descending by exchange": {"r²SCAN+rVV10": 0.349, "PBEsol": 0.418, "RPBE": 0.31}, "Ehrlich–Schwoebel barrier, by exchange": {"r²SCAN+rVV10": -0.733, "PBEsol": -0.708, "RPBE": -0.636}, "energy at the step's foot, from the terrace": {"r²SCAN+rVV10": -0.447, "PBEsol": -0.426, "RPBE": -0.262}, "adsorption energy at the step's foot": {"r²SCAN+rVV10": -5.128, "PBEsol": -5.316, "RPBE": -3.954}}, "not_found": ["The adsorption energy in the rearranged structure isn't given in r²SCAN+rVV10, as a structure that it uses has a whole endless row of the surface slid along, which only so small a cell allows."], "agreement_between_methods": ["The barrier for hopping along the step's foot spans 0.115 eV among these 3 methods, or 20% of their mean size.", "The adsorption energy at the step's foot spans 1.362 eV among these 3 methods, or 28% of their mean size.", "Of descent by a hop and descent by exchange, descent by exchange is lower in r²SCAN+rVV10, PBEsol and RPBE.", "They agree on the sign of each energy that more than one of them gives."], "rates_per_second": {"about": "At 25, 100, 250 and 400 °C, for crossing one copy of that saddle from the site that its barrier counts from, by transition-state theory with no tunnelling or recrossing. Every method takes r²SCAN+rVV10's prefactors, which treat the adatom alone, on a held slab, as a quantum harmonic oscillator. The prefactors haven't been checked against measurements, and an error of 0.1 eV in a barrier changes a rate 49-fold at 25 °C and 5.6-fold at 400 °C.", "hopping on the terrace": {"prefactor": "2.4e12, 2.4e12, 2.4e12, 2.4e12 (from vibrations of 2.8, 2.8 and 3.3 THz at the site, and 2.9 and 3.7 THz across the saddle)", "r²SCAN+rVV10": "7.4e-7, 3.9e-3, 6.7e1, 1.5e4", "PBEsol": "2.3e-7, 1.5e-3, 3.5e1, 9.0e3", "RPBE": "2.5e-4, 4.1e-1, 1.9e3, 2.0e5", "fastest_over_slowest": "1.1e3, 2.7e2, 54, 22"}, "hopping along the step's foot": {"prefactor": "2.7e12, 2.7e12, 2.7e12, 2.7e12 (from vibrations of 2.6, 2.9 and 3.3 THz at the site, and 2.5 and 3.6 THz across the saddle)", "r²SCAN+rVV10": "3.1e2, 3.1e4, 5.8e6, 1.1e8", "PBEsol": "1.5e2, 1.7e4, 3.8e6, 7.6e7", "RPBE": "1.3e4, 6.0e5, 4.9e7, 5.5e8", "fastest_over_slowest": "88, 36, 13, 7.3"}, "descending by a hop": {"prefactor": "2.4e12, 2.4e12, 2.4e12, 2.4e12 (from vibrations of 2.8, 2.8 and 3.3 THz at the site, and 2.9 and 3.8 THz across the saddle)", "r²SCAN+rVV10": "3.4e-14, 5.3e-9, 4.4e-3, 8.4e0", "PBEsol": "5.4e-14, 7.7e-9, 5.7e-3, 1.0e1", "RPBE": "1.3e-8, 1.5e-4, 6.6e0, 2.5e3", "fastest_over_slowest": "3.8e5, 2.9e4, 1.5e3, 3.0e2"}, "descending by exchange": {"prefactor": "2.4e12, 2.4e12, 2.4e12, 2.4e12 (assumed to be that for hopping on the terrace, so these rates may be tenfold off or more)", "r²SCAN+rVV10": "3.0e6, 4.6e7, 1.0e9, 5.8e9", "PBEsol": "2.0e5, 5.4e6, 2.2e8, 1.8e9", "RPBE": "1.4e7, 1.5e8, 2.5e9, 1.1e10", "fastest_over_slowest": "67, 29, 11, 6.4"}}, "sites_and_saddles_in_r²SCAN+rVV10": {"terrace site": {"nearest_neighbours_A": "3 Ag at 2.64, 1 Ag at 2.65", "distance_beyond_the_edge's_row_A": -4.26, "height_over_the_edge's_row_A": 1.68, "most_displaced_atom_of_the_slab": "Ag, by 0.10 Å", "adatom's_Bader_charge_e": -0.48, "adatom's_Hirshfeld_moment_muB": 0.0, "change_in_the_work_function_eV": 0.18, "atoms_around_the_adatom_A": "Pt 0.00 0.00 0.00; Ag -1.50 1.71 -1.34; Ag 1.51 1.70 -1.34; Ag -1.50 -1.24 -1.79; Ag 1.50 -1.24 -1.79; Ag 0.00 0.56 -3.55"}, "saddle on the terrace": {"energy_over_the_terrace_site_eV": 1.095, "nearest_neighbours_A": "1 Ag at 2.53, 1 Ag at 2.54", "distance_beyond_the_edge's_row_A": -4.23, "height_over_the_edge's_row_A": 1.91, "most_displaced_atom_of_the_slab": "Ag, by 0.24 Å", "adatom's_Bader_charge_e": -0.47, "adatom's_Hirshfeld_moment_muB": 0.0, "change_in_the_work_function_eV": 0.21, "adatom's_rough_share_of_the_motion_along_the_path": 0.9, "atoms_around_the_adatom_A": "Pt 0.00 0.00 0.00; Ag 0.00 1.87 -1.71; Ag 0.00 -1.32 -2.17; Ag 2.82 1.61 -1.53; Ag -2.82 1.62 -1.53; Ag -2.83 -1.17 -1.97; Ag 2.83 -1.18 -1.98; Ag 1.44 0.57 -3.83; Ag -1.44 0.57 -3.83"}, "site at the brink": {"energy_over_the_terrace_site_eV": 0.013, "nearest_neighbours_A": "4 Ag at 2.64", "distance_beyond_the_edge's_row_A": -1.37, "height_over_the_edge's_row_A": 1.63, "most_displaced_atom_of_the_slab": "Ag, by 0.11 Å", "adatom's_Bader_charge_e": -0.48, "adatom's_Hirshfeld_moment_muB": 0.0, "change_in_the_work_function_eV": 0.2, "atoms_around_the_adatom_A": "Pt 0.00 0.00 0.00; Ag -1.50 -1.28 -1.76; Ag 1.51 -1.28 -1.75; Ag 1.51 1.68 -1.37; Ag -1.51 1.69 -1.37; Ag 0.00 0.54 -3.51"}, "saddle of the descent by a hop": {"energy_over_the_terrace_site_eV": 1.542, "nearest_neighbours_A": "2 Ag at 2.52", "distance_beyond_the_edge's_row_A": 0.63, "height_over_the_edge's_row_A": 1.82, "most_displaced_atom_of_the_slab": "Ag, by 0.16 Å", "adatom's_Bader_charge_e": -0.44, "adatom's_Hirshfeld_moment_muB": 0.0, "change_in_the_work_function_eV": 0.32, "adatom's_rough_share_of_the_motion_along_the_path": 0.91, "atoms_around_the_adatom_A": "Pt 0.00 0.00 0.00; Ag 1.60 -0.34 -1.92; Ag -1.60 -0.34 -1.92; Ag 0.00 1.50 -3.43; Ag 1.45 -3.15 -2.26; Ag -1.45 -3.15 -2.26"}, "saddle of the descent by exchange": {"energy_over_the_terrace_site_eV": 0.362, "nearest_neighbours_A": "1 Ag at 2.57, 1 Ag at 2.60, 1 Ag at 2.61, 1 Ag at 2.71, 1 Ag at 2.78", "distance_beyond_the_edge's_row_A": -1.1, "height_over_the_edge's_row_A": 0.95, "most_displaced_atom_of_the_slab": "Ag, by 1.13 Å, with its neighbours 1 Pt at 2.60, 1 Ag at 2.66, 1 Ag at 2.76, 1 Ag at 2.83 Å", "adatom's_Bader_charge_e": -0.51, "adatom's_Hirshfeld_moment_muB": 0.0, "change_in_the_work_function_eV": 0.21, "adatom's_rough_share_of_the_motion_along_the_path": 0.42, "atoms_around_the_adatom_A": "Pt 0.00 0.00 0.00; Ag -1.23 -1.96 -1.13; Ag -1.21 2.27 -0.37; Ag 2.07 1.40 -0.74; Ag 1.87 -1.63 -1.08; Ag 0.38 0.16 -2.75; Ag -2.40 0.16 -2.83; Ag 0.45 3.03 -2.44; Ag -3.85 1.31 -0.76"}, "site at the step's foot": {"energy_over_the_terrace_site_eV": -0.447, "nearest_neighbours_A": "2 Ag at 2.65, 2 Ag at 2.70, 1 Ag at 2.76", "distance_beyond_the_edge's_row_A": 2.85, "height_over_the_edge's_row_A": -0.27, "most_displaced_atom_of_the_slab": "Ag, by 0.13 Å", "adatom's_Bader_charge_e": -0.5, "adatom's_Hirshfeld_moment_muB": 0.0, "change_in_the_work_function_eV": 0.14, "atoms_around_the_adatom_A": "Pt 0.00 0.00 0.00; Ag 1.52 -1.05 -1.89; Ag -1.53 -1.05 -1.89; Ag -1.48 1.82 -1.34; Ag 1.47 1.83 -1.34; Ag 0.00 -2.76 -0.14; Ag 0.00 0.69 -3.63; Ag 2.88 -2.84 -0.16; Ag -2.89 -2.84 -0.16"}, "saddle along the step's foot": {"energy_over_the_terrace_site_eV": 0.142, "nearest_neighbours_A": "1 Ag at 2.56, 3 Ag at 2.74", "distance_beyond_the_edge's_row_A": 2.46, "height_over_the_edge's_row_A": 0.15, "most_displaced_atom_of_the_slab": "Ag, by 0.32 Å", "adatom's_Bader_charge_e": -0.49, "adatom's_Hirshfeld_moment_muB": 0.0, "change_in_the_work_function_eV": 0.17, "adatom's_rough_share_of_the_motion_along_the_path": 0.7, "atoms_around_the_adatom_A": "Pt 0.00 0.00 0.00; Ag -0.01 -0.65 -2.47; Ag 1.43 -2.28 -0.48; Ag -0.01 2.17 -1.67; Ag -1.44 -2.29 -0.49; Ag 2.86 -0.52 -2.13; Ag -2.88 -0.52 -2.13; Ag 2.87 2.29 -1.75; Ag -2.88 2.28 -1.75"}, "rearranged structure": {"energy_over_the_terrace_site_eV": -0.901, "nearest_neighbours_A": "2 Ag at 2.74, 1 Ag at 2.77, 2 Ag at 2.78, 1 Ag at 2.80, 2 Ag at 2.82", "distance_beyond_the_edge's_row_A": 0.05, "height_over_the_edge's_row_A": -0.17, "most_displaced_atom_of_the_slab": "Ag, by 2.87 Å, with its neighbours 2 Ag at 2.74, 1 Pt at 2.77, 2 Ag at 2.84 Å", "adatom's_Bader_charge_e": -0.55, "adatom's_Hirshfeld_moment_muB": 0.0, "change_in_the_work_function_eV": 0.08, "atoms_around_the_adatom_A": "Pt 0.00 0.00 0.00; Ag 1.45 -1.13 -2.03; Ag -1.45 -1.14 -2.03; Ag 0.00 2.72 0.54; Ag -1.50 1.75 -1.55; Ag 1.50 1.76 -1.55; Ag 0.00 -2.79 -0.20; Ag 2.81 -0.06 0.19; Ag -2.81 -0.06 0.19; Ag 0.00 0.63 -3.78; Ag 2.88 -2.89 -0.23; Ag -2.89 -2.89 -0.23"}}, "clean_surface": {"work_function_eV": {"r²SCAN+rVV10": 4.22, "PBEsol": 4.33, "RPBE": 3.98}}, "free_atom": {"moment_muB": {"r²SCAN+rVV10": 2.0, "PBEsol": 2.0, "RPBE": 2.0}, "has_fractional_occupations_in": ["PBEsol"]}, "notes_on_the_results": {"doubts": ["The search met a structure in which the atom has gone beneath the surface, or displaced or reacted with its atoms, and which is 0.46 eV lower in r²SCAN+rVV10. So any barriers are those of a metastable adatom, and the barrier to that structure, which wasn't calculated, may be lower."]}, "run_times": ["r²SCAN+rVV10 relaxation of a bulk metal in the DFT code (1 atoms): 8 s on 8 vCPUs (AMD EPYC).", "r²SCAN+rVV10 relaxation of a clean slab (80 atoms): 482 s on 16 vCPUs (AMD EPYC).", "search for sites and paths on the learned potential PET-MAD-S v1.6.0 (81 atoms): 413 s on 8 vCPUs (AMD EPYC).", "r²SCAN+rVV10 single points that steer the search in the DFT code, 6 runs (81 atoms): 16 to 31 s each on one H100.", "search for sites and paths on the learned potential PET-MAD-S v1.6.0, corrected to the DFT points so far, 3 runs (81 atoms): 136 to 693 s each on 8 vCPUs (AMD EPYC, Intel Xeon).", "r²SCAN+rVV10 points that settle a minimum, and its search for lower states, in the DFT code, 4 runs (81 atoms): 52 to 61 s each on one H100.", "r²SCAN+rVV10 points that settle a saddle, and its search for lower states, in the DFT code, 4 runs (81 atoms): 58 to 68 s each on one H100.", "r²SCAN+rVV10 single point of a clean slab, with the search for lower states, in the DFT code (80 atoms): 38 s on one H100.", "r²SCAN+rVV10 states of a free atom in the DFT code (1 atoms): 323 s on 8 vCPUs (AMD EPYC).", "r²SCAN+rVV10 single points for the adatom's vibrations in the DFT code, 6 runs (81 atoms): 35 to 40 s each on one H100.", "PBEsol relaxation of a bulk metal in the DFT code (1 atoms): 8 s on 8 vCPUs (AMD EPYC).", "PBEsol relaxation of a clean slab, 2 runs (80 atoms): 33 to 220 s each on 16 vCPUs (AMD EPYC).", "PBEsol single point of a clean slab, with the search for lower states, in the DFT code (80 atoms): 230 s on 16 vCPUs (AMD EPYC).", "PBEsol states of a free atom in the DFT code (1 atoms): 16 s on 8 vCPUs (AMD EPYC).", "PBEsol points that settle a minimum, and its search for lower states, in the DFT code, 3 runs (81 atoms): 30 to 38 s each on one H100.", "PBEsol points that settle a saddle, and its search for lower states, in the DFT code, 4 runs (81 atoms): 34 to 45 s each on one H100.", "RPBE relaxation of a bulk metal in the DFT code (1 atoms): 8 s on 8 vCPUs (AMD EPYC).", "RPBE relaxation of a clean slab, 2 runs (80 atoms): 33 to 305 s each on 16 vCPUs (AMD EPYC).", "RPBE single point of a clean slab, with the search for lower states, in the DFT code (80 atoms): 247 s on 16 vCPUs (AMD EPYC).", "RPBE states of a free atom in the DFT code (1 atoms): 24 s on 8 vCPUs (AMD EPYC).", "RPBE points that settle a minimum, and its search for lower states, in the DFT code, 3 runs (81 atoms): 39 to 48 s each on one H100.", "RPBE points that settle a saddle, and its search for lower states, in the DFT code, 4 runs (81 atoms): 42 to 50 s each on one H100."]}